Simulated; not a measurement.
{"kind": "a ferroelectric domain wall's energy and its barrier to moving", "material": "GaN", "phase": "wurtzite (P6₃mc), whose non-polar parent has flat hexagonal layers. That phase is assumed, and needn't be the stable one, nor switch in practice", "condition": "a bulk crystal strained across its polar axis, by +3% in both directions, with c relaxed, as in a film", "wall": "180° wall on (11-20), the armchair inversion boundary", "method": "Plane-wave PAW DFT at 0 K, with no applied field and no zero-point energy, in our DFT code, whose builds are named with the runs below. The main method is r²SCAN+rVV10, on whose forces the structures were relaxed. The periodic cell has 60 sites and two walls, and is 25 Å long. Its first two vectors are the single domain's, and its third was free, under that domain's own stress, so that the energies are enthalpies. The two domains were joined at a plane and relaxed, from 3 starts. The learned potential PET-MAD then relaxed 15 shaken or shifted copies of one wall, and found no other low form that passed our tests. The step is a climbing elastic band of 7 images, on which one wall moves by 1.64 Å to its next like place, everywhere at once. PET-MAD relaxed 4 starting paths, and DFT 1 of them, with steps that the potential proposed. All that was done again in r²SCAN and PBEsol, each from its own relaxed crystal. The values in LDA and HSE06 are single points on the main method's structures, stretched to each one's own lattice, which tend to agree better than separate relaxations would. Our DFT code's energies are on a 4×4×1 k-mesh through Γ, where the relaxations had it shifted, at a cutoff of 540 eV (510 in HSE06). Its search for lower electronic states was on for each of those points, which were closed shells, without spin. A real wall moves far more easily, by small nuclei and with the help of heat.", "numerical_checks": "In a few early wurtzites and PbTiO₃, VASP's wall energies and barriers on the same structures lay within 3% of these. In 19 walls a search three times as wide changed no energy by over 0.1%, and lowered no barrier by over 3.4 mJ/m² (7%). In short cells of 17 wurtzites and PbTiO₃ the RPA's wall energies lay 3 to 14% over r²SCAN's, and its barriers within 9%. In AgI, CuI and CuBr its energies were 25 to 290% higher, and its barriers up to 41%. In nine fluorites its energies lay within 3%, but for the Pbca wall's, which were about 10 mJ/m² (35 to 71%) lower, and its barriers were up to 54% higher. In longer cells GaN's values moved by under 1%, and the energy and barrier of PbTiO₃'s 90° wall by 1.5 and 11%.", "series": ["The 180° wall on (11-20), the armchair inversion boundary, in bulk GaN that is strained across its polar axis, changing the biaxial strain"], "lab_check": "No measured barrier or binding energy was found, nor any directly measured wall energy, so those are unchecked. The main method met five of six marks on walls' structure and gap, which were set beforehand. At GaN's (10-10) wall one domain's Ga layers lie 7.5 pm along c from the other's N layers, against a measured 8 ± 1 (7% less), and the wall expands by 4.7 pm, against 0 ± 4, which is the miss (1.7% of the planes' spacing; Labat et al., doi:10.1021/acsnano.5b03857). That plane is lower than (11-20), as is seen. The gap there is unchanged within 0.4%, where luminescence suggests a fall of 0.55% (arXiv:1607.04036). That met its mark only barely, so small changes of a gap shouldn't be trusted. In GaN with 31% Sc, the steps between facing columns are 2% larger for the metals, and 15% smaller for N, than those imaged in a film that its authors modelled at that share (arXiv:2312.08645).", "wall_energy_mJ_per_m2": {"r²SCAN+rVV10": 329.1, "r²SCAN": 310.4, "PBEsol": 305.7, "LDA": 333.1, "HSE06": 300.6}, "barrier_to_one_step_mJ_per_m2": {"r²SCAN+rVV10": 256.4, "r²SCAN": 257.4, "PBEsol": 244.8, "LDA": 259.2, "HSE06": 258.0}, "agreement": "The methods agree on the sign of the wall's energy, and span 10% of the largest value. The methods agree on the sign of the barrier, and span 6% of the largest value.", "frame": "The wall lies in the xy plane, with the domain A above it and B below, and a step moves it upwards, so that B grows. From the non-polar parent, A's cations are shifted against its anions towards +x, and B's towards −x, and at a 90° wall both towards +z as well. A row is a line of atoms along x.", "in_r²SCAN+rVV10": {"single_domain": {"lattice_Å": {"a": 3.272, "c": 5.099}, "tensile_stress_GPa": {"a": 12.1, "c": 0.0}, "change_of_polarisation_as_the_wall_passes_by_Berry_phases_µC_per_cm2": 246.8}, "expansion_across_the_wall_pm": 6, "offset_of_A's_cation_lattice_from_B's_along_x_and_y_pm": [68, 0], "rows_across_the_wall": {"columns": "element, height above the wall (Å), shift along x (Å) from the middle of its three anions in the basal plane and the two along c", "rows": ["Ga -5.7 -0.593", "Ga -5.7 -0.593", "Ga -4.1 -0.594", "Ga -4.1 -0.594", "Ga -2.5 -0.594", "Ga -2.5 -0.594", "Ga -0.8 -0.469", "Ga -0.8 -0.469", "Ga 0.8 0.469", "Ga 0.8 0.469", "Ga 2.5 0.594", "Ga 2.5 0.594", "Ga 4.1 0.594", "Ga 4.1 0.594", "Ga 5.7 0.593", "Ga 5.7 0.593"]}, "bonds_and_charges": {"about": "An ion's neighbours are the counter-ions within 1.27 times the mean of its three shortest bonds.", "in_a_domain": {"Ga": {"ions_by_number_of_neighbours": {"4": 2}, "shortest_mean_longest_bond_Å": [1.957, 1.974, 1.98], "least_and_most_Bader_charge": [1.66, 1.66]}, "N": {"least_and_most_Bader_charge": [-1.66, -1.66]}}, "within_2.9_Å_of_the_wall": {"Ga": {"ions_by_number_of_neighbours": {"4": 8}, "shortest_mean_longest_bond_Å": [1.945, 1.971, 1.992], "least_and_most_Bader_charge": [1.66, 1.66]}, "N": {"least_and_most_Bader_charge": [-1.67, -1.66]}}, "the_same_at_the_top_of_the_step": {"Ga": {"ions_by_number_of_neighbours": {"4": 6}, "shortest_mean_longest_bond_Å": [1.929, 1.985, 2.426], "least_and_most_Bader_charge": [1.63, 1.67]}, "N": {"least_and_most_Bader_charge": [-1.69, -1.65]}}}, "step": {"wall's_area_in_the_cell_Å2": 28.9, "images'_energies_meV": [0, 224, 462, 388, 463, 376, 167, 22, 0], "share_of_the_step's_dipole_by_formal_charges": [0.0, 0.14, 0.33, 0.47, 0.67, 0.78, 0.88, 0.97, 1.0], "furthest_move": "Ga, by 0.64 Å", "order": "The cell's 2 moving rows go one after another.", "field_that_would_tilt_every_image_below_the_start_to_first_order_MV_per_cm": 22.0}}, "in_r²SCAN": {"lattice_Å": {"a": 3.279, "c": 5.111}, "tensile_stress_GPa": {"a": 12.0, "c": 0.0}, "change_of_polarisation_as_the_wall_passes_by_Berry_phases_µC_per_cm2": 246.3}, "in_PBEsol": {"lattice_Å": {"a": 3.278, "c": 5.11}, "tensile_stress_GPa": {"a": 11.4, "c": 0.0}, "change_of_polarisation_as_the_wall_passes_by_Berry_phases_µC_per_cm2": 246.4}, "band_edges": {"about": "On the k-mesh, with the potentials lined up in the middles of the domains.", "r²SCAN+rVV10": {"gap_of_a_single_domain_eV": 1.976, "gap_of_the_cell_with_walls_eV": 1.949, "shifts_of_its_valence_and_conduction_edges_eV": [0.04, 0.01]}, "HSE06": {"gap_of_a_single_domain_eV": 2.799, "gap_of_the_cell_with_walls_eV": 2.775, "shifts_of_its_valence_and_conduction_edges_eV": [0.04, 0.01]}}, "structure_in_r²SCAN+rVV10": {"about": "The atoms within 5.5 Å of the plane where the domains were joined, in Å.", "cell": [[5.099, 0.0, 0.0], [0.0, 5.668, 0.0], [0.0, 2.833, 24.655]], "atoms": ["Ga -0.265 1.797 -4.117", "Ga 2.284 3.683 -4.117", "N 0.328 3.686 -4.114", "N 2.878 1.795 -4.114", "Ga -0.265 4.632 -2.475", "Ga 2.284 0.848 -2.474", "N 0.332 0.848 -2.481", "N 2.881 4.633 -2.481", "Ga -0.244 1.819 -0.869", "Ga 2.306 3.662 -0.869", "N 0.321 3.681 -0.861", "N 2.870 1.800 -0.860", "Ga 0.395 4.652 0.876", "Ga 2.944 0.827 0.876", "N -0.170 0.846 0.868", "N 2.380 4.633 0.868", "Ga 0.416 1.798 2.482", "Ga 2.966 3.681 2.482", "N -0.181 3.681 2.488", "N 2.369 1.798 2.489", "Ga 0.416 4.630 4.124", "Ga 2.966 0.849 4.124", "N -0.177 0.851 4.122", "N 2.372 4.628 4.122"]}, "run_times": ["r²SCAN+rVV10 relaxation of the unit cell in our DFT code, with starts or steps proposed by the learned potential PET-MAD, and its Berry phases, 2 runs (4 atoms): 25 to 32 s each on 8 vCPUs (AMD EPYC).", "r²SCAN+rVV10 relaxations and elastic bands of a clean wall in our DFT code, with starts or steps proposed by the learned potential PET-MAD (60 atoms): 535 s on 8 vCPUs (AMD EPYC).", "r²SCAN+rVV10 single points in our DFT code, with a search for lower electronic states (60 atoms): 69 s on 8 vCPUs (AMD EPYC).", "LDA relaxation of the unit cell in our DFT code, with starts or steps proposed by the learned potential PET-MAD, and its Berry phases, 2 runs (4 atoms): 28 to 38 s each on 8 vCPUs (AMD EPYC).", "LDA single points in our DFT code, with a search for lower electronic states (60 atoms): 43 s on 8 vCPUs (AMD EPYC).", "HSE06 relaxation of the unit cell in our DFT code, with starts or steps proposed by the learned potential PET-MAD, 2 runs (4 atoms): 28 to 29 s each on 8 vCPUs (AMD EPYC).", "HSE06 single points in our DFT code, with a search for lower electronic states (60 atoms): 33 s on one H200.", "r²SCAN relaxation of the unit cell in our DFT code, with starts or steps proposed by the learned potential PET-MAD, and its Berry phases, 2 runs (4 atoms): 25 to 29 s each on 8 vCPUs (AMD EPYC).", "r²SCAN relaxations and elastic bands of a clean wall in our DFT code, with starts or steps proposed by the learned potential PET-MAD (60 atoms): 795 s on 8 vCPUs (AMD EPYC).", "r²SCAN single points in our DFT code, with a search for lower electronic states (60 atoms): 59 s on 8 vCPUs (AMD EPYC).", "PBEsol relaxation of the unit cell in our DFT code, with starts or steps proposed by the learned potential PET-MAD, and its Berry phases, 2 runs (4 atoms): 22 to 34 s each on 8 vCPUs (AMD EPYC).", "PBEsol relaxations and elastic bands of a clean wall in our DFT code, with starts or steps proposed by the learned potential PET-MAD (60 atoms): 768 s on 8 vCPUs (AMD EPYC).", "PBEsol single points in our DFT code, with a search for lower electronic states (60 atoms): 56 s on 8 vCPUs (AMD EPYC)."]}